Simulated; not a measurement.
{"material": "amorphous Hf₁O₁.₂₂N₀.₅₂ on monolayer MoS₂", "family": "amorphous insulators on monolayer channels", "design": {"channel": "MoS2", "host": "Hf", "guest": null, "share": 0.3, "nitrogen": 0.3}, "what": "one periodic stack of amorphous Hf₁O₁.₂₂N₀.₅₂ and monolayer MoS₂, with two interfaces", "formula": "Hf41Mo12H8N22O53S24", "method": "A stack is periodic, with one perfect trigonal prismatic sheet of 12 formula units between the two faces of a film of the insulator. The film was melted and quenched alone by the learned potential PET-MAD, with every mass set to 25 u, and four hydrogens on each face, which extra anions balance (two H₂O in an oxide). Restraints kept it within 21 Å, the anions apart, and each hydrogen on an anion near its face. That potential, with D3's dispersion, laid the sheet on the film and set the stack's height. Then r²SCAN+rVV10 relaxed its atoms for up to about eight steps at Γ, and r²SCAN at one other k-point lined up the sheet and the film's middle by the potentials at their atoms. The insulator's edges are medians over 6 cells of the glass alone, which PET-MAD quenched and r²SCAN relaxed. They are from PBE0 with 1/ε∞ of exact exchange, in one snapshot of PET-MAD's zero-point and 300 K vibrations. The sheet is cut from the 2H crystal, as r²SCAN+rVV10 relaxes that. Its edges are the free sheet's in HSE06, each moved as spin–orbit coupling moves r²SCAN's. The code is our DFT code, but for the crystal, the spin–orbit shifts and the glass's ε∞, which are VASP's.", "check_against_measurements": {"summary": "This method failed its check, against 20 barriers for holes by photoemission on MoS₂ and WS₂ of one or more layers. A change of insulator was 1.31 eV off (root mean square), where 0.5 was allowed and predicting no change gives 1.28. The values were 1.0 eV off, and the worst, one each of TiO₂ and ZnO, 2.5 eV. Three changes of channel on silica were 0.95 eV off, against 0.57. Six conduction edges by internal photoemission were from 0.4 eV too low to 1.4 eV too high. These figures are from before hydrogen was tethered to the anions in the melt. The channel's gap, which the barrier for electrons subtracts, is unchecked, as are the density, the permittivity and the bonds.", "properties": {}}, "caveats": ["The barriers rest on the dipoles of the film's faces, which the potential and the assumed amount of hydrogen set, and the standard errors leave that out. The potential feels no long-range field, and nothing keeps a film unpolarised. So a stack's barriers are for the film's middle, between faces whose own can differ by 2 eV. An insulator that is grown on a sheet may meet it quite differently, and its screening of the sheet's gap isn't included.", "A stack has a gap if r²SCAN gives it over 0.3 eV at its one k-point. The others are averaged in, and the mean is unsound if they are the majority.", "By our own rule, a cell is partly crystallised if its cations' strongest Bragg peak is over half a perfect crystal's. Glassy ones have 0.15 to 0.4 of it, and some lie between.", "The hybrid's gaps of these glasses can miss those of real films by about 2 eV either way. Silica's is 9.9 eV against a measured 8.9 (Afanas'ev and Stesmans, 2000).", "The quick quench leaves defects in some films, such as molecules of water, or silicon with under four anions."], "against_photoemission": "This very pair wasn't compared. In the check's HfO₂ on multilayer MoS₂, the barrier for holes is 0.19 eV above the median of 2 series of measurements (whose values span 0.2 eV). Nitrogen moves the valence edge, and this design may miss by another amount.", "this_stack": {"electron_barrier_ev": 2.129, "hole_barrier_ev": 0.088, "r2scan_gap_at_one_k_point_ev": 1.477}, "mean_of_all_stacks": {"electron_barrier_ev": 1.967, "hole_barrier_ev": 0.253, "percent_with_a_gap": 100.0}, "partly_crystallised": false, "strongest_bragg_peak_of_the_cations": 0.329, "closest_pair_across_without_hydrogen": {"atoms": "S–O", "angstrom": 2.92}, "hydrogens_on_no_anion": 0, "oxygens_with_two_or_more_hydrogens": 0, "quench_ps": 13.8, "structure_from_learned_potential": {"lattice_angstrom": [[11.0, 0.0, 0.0], [-5.5, 9.526, 0.0], [0.0, 0.0, 24.513]], "sites_fractional": [["Mo", 0.1618, 0.6552, 0.0696], ["S", 0.8296, 0.3254, 0.0098], ["S", 0.8313, 0.3254, 0.1357], ["Mo", 0.3316, 0.9913, 0.0712], ["S", 0.9952, 0.6577, 0.0076], ["S", 0.9992, 0.6585, 0.1349], ["Mo", 0.1644, 0.1588, 0.072], ["S", 0.832, 0.8264, 0.0082], ["S", 0.8306, 0.8251, 0.1352], ["Mo", 0.3305, 0.4929, 0.0703], ["S", 0.9979, 0.1578, 0.0089], ["S", 0.9979, 0.159, 0.1355], ["Mo", 0.4999, 0.8248, 0.0696], ["S", 0.1623, 0.4896, 0.0069], ["S", 0.1645, 0.4928, 0.1342], ["Mo", 0.4981, 0.3269, 0.0715], ["S", 0.1644, 0.9918, 0.0083], ["S", 0.1653, 0.9913, 0.1351], ["Mo", 0.6644, 0.6596, 0.0709], ["S", 0.3305, 0.3243, 0.0077], ["S", 0.3313, 0.3286, 0.1343], ["Mo", 0.8309, 0.992, 0.0719], ["S", 0.4989, 0.6585, 0.0066], ["S", 0.4975, 0.6592, 0.1339], ["Mo", 0.6656, 0.1581, 0.0721], ["S", 0.3312, 0.8252, 0.0067], ["S", 0.3295, 0.8187, 0.1306], ["Mo", 0.8305, 0.4921, 0.0721], ["S", 0.4991, 0.1592, 0.0085], ["S", 0.4999, 0.1609, 0.1343], ["Mo", 0.9974, 0.8246, 0.0718], ["S", 0.6646, 0.4923, 0.008], ["S", 0.6635, 0.4946, 0.1348], ["Mo", 0.9975, 0.325, 0.0718], ["S", 0.667, 0.9941, 0.0076], ["S", 0.663, 0.9903, 0.135], ["Hf", 0.3188, 0.3011, 0.2992], ["Hf", 0.099, 0.724, 0.3821], ["O", 0.1681, 0.2801, 0.4722], ["O", 0.3753, 0.9751, 0.5306], ["O", 0.0634, 0.2937, 0.69], ["Hf", 0.6571, 0.7126, 0.6362], ["N", 0.2101, 0.3551, 0.366], ["O", 0.748, 0.7014, 0.3124], ["Hf", 0.7973, 0.1738, 0.3324], ["Hf", 0.4048, 0.0485, 0.3975], ["Hf", 0.8554, 0.7365, 0.4393], ["O", 0.1927, 0.9876, 0.7489], ["Hf", 0.706, 0.982, 0.4331], ["Hf", 0.9508, 0.874, 0.5802], ["O", 0.6803, 0.3917, 0.2479], ["O", 0.2701, 0.8752, 0.3383], ["O", 0.481, 0.1937, 0.7433], ["O", 0.0257, 0.8412, 0.2618], ["N", 0.5525, 0.98, 0.382], ["Hf", 0.8862, 0.1021, 0.6836], ["O", 0.7407, 0.3315, 0.3485], ["N", 0.4449, 0.6906, 0.7669], ["Hf", 0.5393, 0.1811, 0.5345], ["Hf", 0.0878, 0.7202, 0.6353], ["N", 0.8934, 0.0402, 0.6082], ["O", 0.7914, 0.3301, 0.7916], ["N", 0.2591, 0.1201, 0.4291], ["O", 0.2587, 0.4096, 0.2565], ["O", 0.1145, 0.9231, 0.6504], ["O", 0.7999, 0.2072, 0.4189], ["Hf", 0.4044, 0.3142, 0.4607], ["O", 0.056, 0.4429, 0.4798], ["O", 0.1113, 0.0677, 0.5565], ["O", 0.2115, 0.1245, 0.8486], ["Hf", 0.1158, 0.4358, 0.6308], ["N", 0.3056, 0.8432, 0.6396], ["Hf", 0.2366, 0.9994, 0.2778], ["O", 0.3419, 0.1897, 0.2355], ["O", 0.7838, 0.3913, 0.5208], ["O", 0.4398, 0.5198, 0.4312], ["O", 0.2711, 0.5773, 0.6819], ["O", 0.3573, 0.3717, 0.7513], ["Hf", 0.9437, 0.2858, 0.8134], ["O", 0.5123, 0.5086, 0.6489], ["O", 0.1332, 0.303, 0.8038], ["O", 0.1772, 0.5844, 0.3804], ["O", 0.9535, 0.6058, 0.4483], ["Hf", 0.3191, 0.018, 0.6866], ["O", 0.817, 0.0075, 0.2812], ["Hf", 0.7556, 0.3654, 0.4315], ["O", 0.3449, 0.6448, 0.4948], ["N", 0.7705, 0.212, 0.6889], ["O", 0.7155, 0.5295, 0.4024], ["Hf", 0.3599, 0.7911, 0.5577], ["O", 0.7272, 0.7684, 0.5547], ["Hf", 0.5427, 0.6738, 0.496], ["O", 0.5147, 0.4469, 0.3237], ["O", 0.9787, 0.888, 0.4902], ["N", 0.4209, 0.147, 0.326], ["O", 0.0654, 0.4802, 0.7729], ["Hf", 0.193, 0.169, 0.774], ["Hf", 0.6406, 0.149, 0.7517], ["O", 0.8838, 0.0461, 0.3783], ["N", 0.9846, 0.8354, 0.3803], ["N", 0.8519, 0.7522, 0.6515], ["Hf", 0.7047, 0.9712, 0.5657], ["O", 0.9533, 0.3131, 0.5781], ["O", 0.5926, 0.3198, 0.6036], ["Hf", 0.1602, 0.4708, 0.3067], ["N", 0.364, 0.2051, 0.531], ["Hf", 0.5337, 0.1901, 0.2551], ["N", 0.3845, 0.9616, 0.2398], ["Hf", 0.0317, 0.195, 0.5403], ["O", 0.2624, 0.6753, 0.272], ["N", 0.7428, 0.054, 0.7985], ["N", 0.6723, 0.8736, 0.693], ["N", 0.5125, 0.7802, 0.6016], ["O", 0.3525, 0.2108, 0.6582], ["N", 0.683, 0.7722, 0.4297], ["O", 0.0238, 0.6977, 0.7248], ["O", 0.2309, 0.8657, 0.4416], ["N", 0.0312, 0.7419, 0.5584], ["O", 0.8466, 0.0668, 0.5006], ["N", 0.9466, 0.3039, 0.8933], ["Hf", 0.4538, 0.8794, 0.3065], ["N", 0.1282, 0.0938, 0.3166], ["Hf", 0.3955, 0.3452, 0.5899], ["Hf", 0.9202, 0.908, 0.3152], ["O", 0.5711, 0.8838, 0.499], ["Hf", 0.7716, 0.3053, 0.6151], ["O", 0.2151, 0.3529, 0.5855], ["N", 0.9563, 0.4948, 0.6477], ["O", 0.467, 0.965, 0.724], ["O", 0.634, 0.0855, 0.2793], ["O", 0.4981, 0.4845, 0.5283], ["N", 0.5479, 0.2358, 0.4501], ["Hf", 0.2017, 0.9909, 0.4988], ["O", 0.9951, 0.0477, 0.737], ["Hf", 0.439, 0.7904, 0.6847], ["Hf", 0.5128, 0.3705, 0.7067], ["Hf", 0.2233, 0.4821, 0.4387], ["O", 0.4889, 0.7219, 0.323], ["O", 0.9645, 0.325, 0.2984], ["Hf", 0.9032, 0.4884, 0.7286], ["Hf", 0.5735, 0.6307, 0.3616], ["N", 0.6526, 0.1146, 0.5784], ["O", 0.7135, 0.4674, 0.7197], ["Hf", 0.2641, 0.5005, 0.7569], ["Hf", 0.9883, 0.5455, 0.5245], ["Hf", 0.1036, 0.1527, 0.3939], ["O", 0.1714, 0.6106, 0.5772], ["Hf", 0.6598, 0.8319, 0.7723], ["O", 0.7999, 0.7726, 0.7746], ["O", 0.9633, 0.6099, 0.3182], ["Hf", 0.963, 0.8434, 0.7216], ["Hf", 0.7521, 0.5062, 0.3139], ["H", 0.7865, 0.0022, 0.244], ["H", 0.2186, 0.6979, 0.2428], ["H", 0.3852, 0.9268, 0.2017], ["H", 0.0002, 0.7441, 0.2731], ["H", 0.0174, 0.2963, 0.9174], ["H", 0.8825, 0.3239, 0.9165], ["H", 0.7273, 0.0495, 0.8403], ["H", 0.2271, 0.0488, 0.8582]]}, "structure_after_r2scan": {"lattice_angstrom": [[11.0, 0.0, 0.0], [-5.5, 9.526, 0.0], [0.0, 0.0, 24.513]], "sites_fractional": [["Mo", 0.1629, 0.651, 0.0703], ["S", 0.8309, 0.3202, 0.0099], ["S", 0.8325, 0.3206, 0.1368], ["Mo", 0.3321, 0.9866, 0.0725], ["S", 0.9958, 0.6531, 0.0081], ["S", 0.9996, 0.653, 0.1362], ["Mo", 0.1665, 0.154, 0.0732], ["S", 0.8335, 0.8214, 0.0089], ["S", 0.832, 0.8197, 0.1364], ["Mo", 0.3318, 0.4875, 0.0713], ["S", 1.0, 0.153, 0.0095], ["S", 0.9994, 0.154, 0.1371], ["Mo", 0.5, 0.8197, 0.0707], ["S", 0.1637, 0.4843, 0.0075], ["S", 0.1654, 0.4876, 0.1354], ["Mo", 0.499, 0.3221, 0.0726], ["S", 0.166, 0.9875, 0.0092], ["S", 0.1662, 0.9863, 0.1368], ["Mo", 0.6655, 0.6539, 0.0719], ["S", 0.3317, 0.3194, 0.0085], ["S", 0.3326, 0.3241, 0.1358], ["Mo", 0.8329, 0.9872, 0.0728], ["S", 0.4996, 0.6531, 0.0074], ["S", 0.4984, 0.6537, 0.1354], ["Mo", 0.6657, 0.1535, 0.073], ["S", 0.3318, 0.8207, 0.0074], ["S", 0.3304, 0.8134, 0.1322], ["Mo", 0.8311, 0.4872, 0.0728], ["S", 0.4991, 0.1543, 0.0093], ["S", 0.4997, 0.1558, 0.1363], ["Mo", 0.9993, 0.8203, 0.0727], ["S", 0.6652, 0.4869, 0.0085], ["S", 0.6654, 0.4892, 0.1362], ["Mo", 0.9987, 0.3197, 0.0726], ["S", 0.6679, 0.989, 0.0084], ["S", 0.664, 0.9849, 0.1362], ["Hf", 0.3108, 0.3078, 0.2986], ["Hf", 0.0838, 0.7325, 0.3891], ["O", 0.108, 0.2724, 0.4662], ["O", 0.3697, 0.9842, 0.5356], ["O", 0.079, 0.2935, 0.6792], ["Hf", 0.6558, 0.6976, 0.6266], ["N", 0.1993, 0.3625, 0.3649], ["O", 0.7432, 0.701, 0.3226], ["Hf", 0.8039, 0.1704, 0.3296], ["Hf", 0.406, 0.046, 0.4003], ["Hf", 0.8711, 0.7837, 0.4605], ["O", 0.1997, 0.9806, 0.747], ["Hf", 0.6935, 0.9791, 0.4341], ["Hf", 0.978, 0.9032, 0.5896], ["O", 0.6713, 0.3936, 0.2544], ["O", 0.2554, 0.8744, 0.3418], ["O", 0.4858, 0.1903, 0.7383], ["O", 0.0207, 0.8392, 0.2687], ["N", 0.5365, 0.963, 0.3836], ["Hf", 0.8995, 0.1054, 0.6816], ["O", 0.7505, 0.3309, 0.3508], ["N", 0.4475, 0.6827, 0.7583], ["Hf", 0.5484, 0.1777, 0.5364], ["Hf", 0.0826, 0.7162, 0.6329], ["N", 0.8964, 0.0435, 0.6052], ["O", 0.7977, 0.3245, 0.7937], ["N", 0.286, 0.1638, 0.4299], ["O", 0.2559, 0.4193, 0.2562], ["O", 0.1193, 0.9221, 0.65], ["O", 0.8028, 0.1941, 0.4148], ["Hf", 0.4678, 0.3517, 0.4552], ["O", 0.0096, 0.4541, 0.4644], ["O", 0.1578, 0.1154, 0.5691], ["O", 0.2616, 0.15, 0.841], ["Hf", 0.1172, 0.4408, 0.6227], ["N", 0.3025, 0.8356, 0.637], ["Hf", 0.2311, 0.0025, 0.2818], ["O", 0.3423, 0.1937, 0.2384], ["O", 0.7676, 0.3837, 0.528], ["O", 0.4271, 0.5223, 0.4316], ["O", 0.2686, 0.5736, 0.6759], ["O", 0.3657, 0.3693, 0.7392], ["Hf", 0.95, 0.2764, 0.81], ["O", 0.5036, 0.498, 0.6419], ["O", 0.137, 0.2894, 0.796], ["O", 0.1722, 0.5959, 0.3795], ["O", 0.9288, 0.6303, 0.454], ["Hf", 0.3286, 0.0132, 0.6848], ["O", 0.8218, 0.0074, 0.2803], ["Hf", 0.7686, 0.3515, 0.4332], ["O", 0.3245, 0.6415, 0.492], ["N", 0.7928, 0.2213, 0.6936], ["O", 0.6635, 0.4713, 0.4129], ["Hf", 0.3536, 0.7936, 0.5527], ["O", 0.736, 0.7723, 0.5503], ["Hf", 0.5242, 0.6691, 0.4974], ["O", 0.5043, 0.45, 0.3289], ["O", 0.0024, 0.9672, 0.4994], ["N", 0.4248, 0.1423, 0.3279], ["O", 0.0702, 0.4682, 0.7694], ["Hf", 0.2165, 0.1729, 0.7662], ["Hf", 0.6462, 0.1482, 0.7514], ["O", 0.8811, 0.0421, 0.3775], ["N", 0.9854, 0.8611, 0.3938], ["N", 0.8544, 0.7622, 0.6527], ["Hf", 0.6949, 0.9634, 0.5689], ["O", 0.9498, 0.3124, 0.5723], ["O", 0.6052, 0.3212, 0.6203], ["Hf", 0.1537, 0.4784, 0.3062], ["N", 0.4008, 0.2327, 0.5268], ["Hf", 0.5312, 0.1874, 0.2576], ["N", 0.3775, 0.9621, 0.2408], ["Hf", 0.0172, 0.1836, 0.5375], ["O", 0.251, 0.6805, 0.2705], ["N", 0.7462, 0.047, 0.7945], ["N", 0.6703, 0.8656, 0.6835], ["N", 0.4999, 0.7585, 0.5943], ["O", 0.3466, 0.1966, 0.6543], ["N", 0.6798, 0.7723, 0.4343], ["O", 0.0267, 0.6918, 0.7222], ["O", 0.2278, 0.8866, 0.447], ["N", 0.0104, 0.7469, 0.557], ["O", 0.82, 0.067, 0.5034], ["N", 0.9627, 0.2972, 0.8906], ["Hf", 0.4405, 0.8756, 0.3076], ["N", 0.1292, 0.0999, 0.3176], ["Hf", 0.3582, 0.3224, 0.5877], ["Hf", 0.9142, 0.9063, 0.3225], ["O", 0.5544, 0.8841, 0.5007], ["Hf", 0.777, 0.3009, 0.6181], ["O", 0.2109, 0.3723, 0.5705], ["N", 0.9581, 0.4941, 0.6458], ["O", 0.4796, 0.963, 0.7195], ["O", 0.6305, 0.0801, 0.2812], ["O", 0.5002, 0.4906, 0.5285], ["N", 0.5644, 0.2069, 0.4529], ["Hf", 0.2256, 0.0365, 0.5], ["O", 0.0082, 0.0478, 0.732], ["Hf", 0.4391, 0.7824, 0.6781], ["Hf", 0.5326, 0.366, 0.6937], ["Hf", 0.1987, 0.4787, 0.4368], ["O", 0.4785, 0.7189, 0.3195], ["O", 0.9617, 0.3288, 0.2938], ["Hf", 0.9094, 0.4817, 0.7286], ["Hf", 0.5623, 0.6381, 0.3644], ["N", 0.6424, 0.1024, 0.5894], ["O", 0.7231, 0.4683, 0.7218], ["Hf", 0.2703, 0.4907, 0.7483], ["Hf", 0.9671, 0.5496, 0.5245], ["Hf", 0.1057, 0.159, 0.3959], ["O", 0.155, 0.6153, 0.5709], ["Hf", 0.6606, 0.8277, 0.7637], ["O", 0.8037, 0.7748, 0.7736], ["O", 0.9432, 0.6162, 0.3305], ["Hf", 0.9676, 0.8398, 0.7231], ["Hf", 0.7291, 0.4942, 0.3238], ["H", 0.7833, 0.9943, 0.2441], ["H", 0.2094, 0.7087, 0.2421], ["H", 0.3648, 0.9145, 0.2041], ["H", 0.9897, 0.7415, 0.2816], ["H", 0.0424, 0.3018, 0.9131], ["H", 0.905, 0.3251, 0.9142], ["H", 0.7282, 0.0287, 0.8359], ["H", 0.279, 0.0752, 0.8501]]}, "definitions": "The barrier for holes is the channel's valence edge less the insulator's, and that for electrons is the insulator's conduction edge less the channel's. By our own rule, the glass's valence edge passes over one filled level for every 20 anions, which in oxides usually puts it 0.2 to 0.7 eV under the highest, and with nitrogen can put it further. Its conduction edge passes over up to as many empty levels that are spread over fewer than ten atoms.", "run_times": ["r²SCAN and HSE06 on the channel in our DFT code, 2 runs (3 to 12 atoms): 8 to 30 s each on 16 vCPUs (AMD EPYC, Intel Xeon).", "melt, quench and vibrations of the glass with PET-MAD, 6 runs (104 atoms): 945 to 2,884 s each on 4 vCPUs (AMD EPYC, Intel Xeon).", "r²SCAN relaxation of the glass in our DFT code, 6 runs (104 atoms): 218 to 362 s each on 16 vCPUs (AMD EPYC, Intel Xeon).", "levels of the glass in our DFT code, once with HSE06 and twice with dielectric-dependent PBE0, 6 runs (104 atoms): 527 to 971 s each on 16 vCPUs (AMD EPYC, Intel Xeon).", "melt and quench of the film with PET-MAD, 16 runs (124 atoms): 1,357 to 2,282 s each on 4 vCPUs (AMD EPYC).", "relaxation of the sheet on the film with PET-MAD and D3, 16 runs (160 atoms): 443 to 785 s each on 4 vCPUs (AMD EPYC).", "r²SCAN+rVV10 relaxation of the stack in our DFT code, 16 runs (160 atoms): 95 to 432 s each on 16 vCPUs (AMD EPYC, Intel Xeon)."]}